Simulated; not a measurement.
{"formula": "AuGeSiP3", "space_group": "Cm", "property": "orbital make-up of the electronic states", "method": {"name": "r²SCAN, with Löwdin's projections of the states", "program": "our DFT code", "known_error": "In our tests on 61 crystals, our DFT code and VASP agreed within 0.05 eV on a centre and 1 point on a share nine times in ten, but another choice of orbitals often changes a share by 10 to 60% of itself, and typically moves a centre by 0.1 eV, or by 0.3 for an early metal's d and 0.7 for a metal's p."}, "notes": ["Our DFT code projects the states on free atoms' orbitals, made orthogonal by Löwdin's method, and our own script averages over energy, so counts and shares are approximate.", "A shell's centre is the mean energy of the middle 80% of its filled states, over all its element's atoms, and its marks are the means around their 10% and 90% points. Its count includes its share of the bonds, so a formally empty shell has one too.", "Energies are from the Fermi level, and states are counted down to −12 eV, or −17 for Ge 4s, Ge 4p, Si 3p and P 3p. A shell may have gaps between its marks, so its centre is a mean and needn't be a level. Weight in a distant band can pull a mark far out, and the centre too.", "Densities of states are of both spins, and are converged to about 5%, except beside narrow peaks and in dips. Those at the Fermi level are averaged over about 0.1 eV, so beside a steep edge they take in its tail.", "The rest of the states lies in shells that aren't named, such as most elements' outer s, or in no orbital, as between the atoms. Most metals' empty p shells aren't projected on, so their neighbours' counts and shares take in part of that weight.", "These states are calculated without spin–orbit coupling, which would split Au 5d."], "caution": "The crystal's structure or ground state is in some doubt; see the notes after the results.", "values": {"filled_shells": {"Au 5d": {"electrons_per_atom": 9.5, "centre_eV": -5.34, "lower_mark_eV": -6.7, "upper_mark_eV": -2.7}, "Ge 4s": {"electrons_per_atom": 1.3, "centre_eV": -10.84, "lower_mark_eV": -14.5, "upper_mark_eV": -5.5}, "Ge 4p": {"electrons_per_atom": 2.4, "centre_eV": null, "lower_mark_eV": null, "upper_mark_eV": -2.9}, "Si 3p": {"electrons_per_atom": 2.4, "centre_eV": null, "lower_mark_eV": null, "upper_mark_eV": -3.1}, "P 3p": {"electrons_per_atom": 3.7, "centre_eV": -4.93, "lower_mark_eV": -8.8, "upper_mark_eV": -1.7}}, "states_at_the_fermi_level_per_eV_per_atom": 0.1, "mean_states_per_eV_per_atom_in_ranges_from_the_fermi_level": {"−1.5 to 0 eV": 0.13, "−0.3 to 0 eV": 0.08, "0 to 0.3 eV": 0.11, "0 to 1.5 eV": 0.38}, "shares_at_the_fermi_level_percent": {"P 3p": 44, "Si 3p": 14, "Au 5d": 8, "Ge 4p": 7, "Ge 4s": 5, "the rest": 22}, "states_at_the_fermi_level_per_eV_per_atom_of_its_element": {"Au 5d": 0.051, "Ge 4s": 0.029, "Ge 4p": 0.04, "Si 3p": 0.084, "P 3p": 0.089}}, "structure": {"cell": {"a": 12.633, "b": 3.796, "c": 5.508, "beta": 115.67}, "sites": [["Au", "2a", 0, 0, 0], ["Ge", "2a", 0.3338, 0, 0.3345], ["Si", "2a", 0.664, 0, 0.6634], ["P", "2a", 0.17, 0, 0.9095], ["P", "2a", 0.5036, 0, 0.2789], ["P", "2a", 0.8255, 0, 0.5839]], "relaxed_in": "r²SCAN", "starting_structure": "a calculated one from the Open Quantum Materials Database"}, "ground_state": {"method": "r²SCAN", "program": "our DFT code", "energy_above_hull_meV_per_atom": 61, "magnetic_order": "none"}, "notes_on_the_results": {"notes": ["Part of Ge 4p lies far down, among the s bands, which pull its lower mark down to −12.8 eV, and can pull its centre too, which comes out at −6.29 eV, so neither is given as a value.", "Part of Si 3p lies far down, among the s bands, which pull its lower mark down to −12.8 eV, and can pull its centre too, which comes out at −6.69 eV, so neither is given as a value.", "Within 1.5 eV of the Fermi level the density of states, per eV and atom and averaged over about 0.1 eV, is highest (0.61) at +1.00 eV. Within 1.5 eV of the Fermi level it is lowest (0.075) at +0.05 eV.", "The remaining notes are on the crystal's structure and ground state.", "The ground state's bands, in r²SCAN, touch or overlap only slightly, and that functional can close a real gap."]}, "run_times": {"this_property": ["Our DFT code, r²SCAN single point with density of states (6 atoms, 700 k-points, 4,212-point k-mesh for the density of states): 39 s on 16 vCPUs (AMD EPYC)."]}}